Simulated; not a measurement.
{"formula": "Ba2SiSe2S2", "space_group": "P2_1/m", "property": "orbital make-up of the electronic states", "method": {"name": "r²SCAN+rVV10, with Löwdin's projections of the states", "program": "our DFT code", "known_error": "In our tests on 61 crystals, our DFT code and VASP agreed within 0.05 eV on a centre and 1 point on a share nine times in ten, but another choice of orbitals often changes a share by 10 to 60% of itself, and typically moves a centre by 0.1 eV, or by 0.3 for an early metal's d and 0.7 for a metal's p."}, "notes": ["Our DFT code projects the states on free atoms' orbitals, made orthogonal by Löwdin's method, and our own script averages over energy, so counts and shares are approximate.", "A shell's centre is the mean energy of the middle 80% of its filled states, over all its element's atoms, and its marks are the means around their 10% and 90% points. Its count includes its share of the bonds, so a formally empty shell has one too.", "Energies are from the valence-band top, and states are counted down to −17 eV. A shell may have gaps between its marks, so its centre is a mean and needn't be a level. Weight in a distant band can pull a mark far out, and the centre too.", "The shares of the highest filled and the lowest empty state are means over any states that are degenerate with them. Those within 0.3 eV can differ, since a flatter band nearby can outweigh that state.", "The rest of the states lies in shells that aren't named, such as most elements' outer s, or in no orbital, as between the atoms. Most metals' empty p shells aren't projected on, so their neighbours' counts and shares take in part of that weight.", "The empty d shell of Ba is projected on for the shares, and not for the counts.", "The d shell of Ba is wide enough to take in part of the neighbours' states, so its weight in the filled states can be too high.", "These states are calculated without spin–orbit coupling, which would split Ba 5p and Se 4p.", "The remaining notes are on the crystal's structure and ground state.", "The gap in r²SCAN+rVV10 is typically 20 to 30% too narrow, by our tests."], "values": {"filled_shells": {"Ba 5p": {"electrons_per_atom": 6.0, "centre_eV": -12.04, "lower_mark_eV": -12.8, "upper_mark_eV": -11.2}, "Si 3p": {"electrons_per_atom": 2.3, "centre_eV": null, "lower_mark_eV": null, "upper_mark_eV": -3.0}, "Se 4p": {"electrons_per_atom": 5.0, "centre_eV": -1.46, "lower_mark_eV": -4.1, "upper_mark_eV": -0.4}, "S 3p": {"electrons_per_atom": 5.0, "centre_eV": -1.91, "lower_mark_eV": -4.5, "upper_mark_eV": -0.5}}, "shares_within_0.3_eV_of_the_valence_band_top_percent": {"Se 4p": 71, "S 3p": 22, "Ba 5d": 5, "the rest": 2}, "shares_within_0.3_eV_of_the_conduction_band_bottom_percent": {"Ba 5d": 50, "Se 4p": 11, "Si 3p": 8, "S 3p": 4, "the rest": 26}, "shares_of_the_highest_filled_state_percent": {"Se 4p": 79, "S 3p": 17, "Ba 5d": 2, "the rest": 2}, "shares_of_the_lowest_empty_state_percent": {"Ba 5d": 55, "Si 3p": 11, "Se 4p": 9, "S 3p": 3, "the rest": 21}}, "structure": {"cell": {"a": 6.851, "b": 6.801, "c": 9.001, "beta": 108.96}, "sites": [["Ba", "2e", 0.208, 0.25, 0.0418], ["Ba", "2e", 0.2745, 0.25, 0.5724], ["Si", "2e", 0.8013, 0.25, 0.2127], ["Se", "2e", 0.5938, 0.25, 0.3654], ["Se", "2e", 0.6426, 0.25, 0.9467], ["S", "4f", 0.0025, 0.502, 0.7304]], "relaxed_in": "r²SCAN+rVV10", "starting_structure": "a calculated one from the Open Quantum Materials Database"}, "ground_state": {"method": "r²SCAN+rVV10", "program": "our DFT code", "energy_above_hull_meV_per_atom": 0, "magnetic_order": "none"}, "notes_on_the_results": {"notes": ["Part of Si 3p lies far down, among the s bands, which pull its lower mark down to −12.6 eV, and can pull its centre too, which comes out at −6.18 eV, so neither is given as a value.", "The highest energy at which Ba 5p holds most of the states is −11.64 eV, with no empty range between that and the next filled states."]}, "run_times": {"this_property": ["Our DFT code, r²SCAN+rVV10 single point with density of states, 2 runs (14 atoms, 48 k-points, 504-point k-mesh for the density of states): 35 to 36 s each on 16 vCPUs (AMD EPYC).", "Of these, the runs added for the analysis of the shells (methods run: r²SCAN+rVV10) used 9.6 vCPU-minutes.", "Of these, the runs added for the analysis of the band edges (methods run: r²SCAN+rVV10) used 9.3 vCPU-minutes.", "A calculation may also rest on runs that weren't added for it."]}}